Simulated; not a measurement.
{"formula": "Cs2Cu2SeS", "space_group": "Amm2", "property": "refractive index and optical absorption", "method": {"name": "r²SCAN+rVV10 by independent particles, moved to HSE06's gap, without excitons, local fields, phonons or spin–orbit coupling", "program": "dft", "known_error": "In our tests on 54 crystals with direct gaps over 1.2 eV, it missed the refractive index measured below the gap by 3% on average, while Abbe numbers were about a quarter too high, and absorption near the edge was often only half the measured."}, "notes": ["The onsets share the error of HSE06's gap. In our tests on 80 compounds of Cu or Ag, HSE06 missed the measured gap by 0.35 eV on average, and was usually too narrow.", "The remaining notes are on the crystal's structure and ground state.", "r²SCAN+rVV10 puts Cu's and Ag's filled d levels too high, so such a compound's gap is typically 0.6 to 1.1 eV too narrow, and can close."], "structure": {"cell": {"a": 5.07, "b": 5.353, "c": 15.064}, "sites": [["Cs", "2a", 0, 0, 0], ["Cs", "2b", 0.5, 0, 0.2912], ["Cu", "4c", 0.2515, 0, 0.6381], ["Se", "2a", 0, 0, 0.7624], ["S", "2b", 0.5, 0, 0.5231]], "relaxed_in": "r²SCAN+rVV10", "starting_structure": "a guess, made by putting other elements into another crystal's structure, and relaxing or resizing it with learned potentials"}, "values": {"refractive_index_at_long_wavelengths": 2.03, "electronic_permittivity": 4.11, "refractive_index_at_589_nm": 2.19, "refractive_index_at_589_nm_by_polarisation": {"along a": 2.49, "along b": 1.9, "along c": 2.13}, "birefringence_at_long_wavelengths": 0.356, "birefringence_at_589_nm": 0.592, "abbe_number": null, "onset_of_direct_absorption_at_1_per_μm_eV": 2.61, "onset_above_band_gap_eV": 0.0, "onset_of_direct_absorption_at_10_per_μm_eV": 2.89, "direct_absorption_at_589_nm_per_μm": 0, "efficiency_of_an_ideal_solar_cell_0.5_μm_thick_by_direct_absorption_percent": 10.3}, "ground_state": {"method": "r²SCAN+rVV10", "program": "dft", "energy_above_hull_meV_per_atom": 2, "magnetic_order": "none"}, "notes_on_the_results": {"notes": ["Every transition is moved up by 0.91 eV, which makes the least direct gap 2.61 eV, as in HSE06. That is also its band gap.", "The transition across r²SCAN+rVV10's least direct gap, at Γ, is allowed: its Kane energy 2|p|²/m is 2.66 eV, as a mean over polarisations (8.0 along a, 0.00 along b and 0.00 along c).", "Some polarisation reaches 1 per μm at 2.61 eV, and at 3.88 eV all of them do, a spread of 1.27 eV. By axis, it is first reached at 2.61 eV along a, 3.77 eV along b and 3.88 eV along c.", "Up to 10 eV, the mean ε₂, smoothed by 0.1 eV, has peaks of 2.9 at 3.3 eV, 2.3 at 4.2 eV, 5.3 at 5.3 eV and 3.9 at 7.2 eV.", "The mean index rises by 0.2402 from 656 to 486 nm, for an Abbe number of 4.9, which doesn't count, since the crystal absorbs at or near those wavelengths.", "Sunlight (AM1.5G) offers 4.9 mA/cm² above the band gap of 2.61 eV, of which a film 500 nm thick on a mirror, with no reflection at its front, absorbs 4.8. With only the radiative loss of a perfect absorber with that gap, a film's efficiency would be 10.3%."]}, "run_times": {"this_property": ["HSE06 single point (6 atoms, 60 k-points): 9 s on 16 vCPUs (AMD EPYC).", "r²SCAN+rVV10 single point with independent-particle optics (6 atoms, 120 k-points, 60-point k-mesh for the optics, 75 bands, k·p interpolation between the k-points): 33 s on 4 vCPUs (AMD EPYC).", "r²SCAN+rVV10 single point with independent-particle optics (6 atoms, 120 k-points, 1 k-point for the optics, 13 empty bands): 22 s on 4 vCPUs (AMD EPYC).", "Together these used 6.1 vCPU-minutes."]}}